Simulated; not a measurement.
{"formula": "YbRh2Si2", "space_group": "I4/mmm", "property": "surface energy and work function", "of": {"face": "(1 0 3)", "termination": "Rh, with Si at 0.31 Å beneath it as cut"}, "method": {"name": "r²SCAN on a slab", "program": "dft", "known_error": "In our r²SCAN tests on four faces of Fe and Ni, work functions were 0.25 to 1.0 eV too low, and Fe's mean surface energy matched measurement; other magnets' are untested."}, "notes": ["The slab was started in the crystal's magnetic order, and no other was tried at the face.", "The surface stress is rough: in our test on one face of a metal, it went from 0.8 to 1.9 N/m with the mesh and the thickness.", "The slab is bare and stoichiometric. A learned potential (PET-OMat) chose its cut and starting positions, from which r²SCAN relaxed it. A reconstruction may have been missed, and no other thickness was tried.", "The values leave out spin–orbit coupling.", "The remaining notes are on the crystal's structure and ground state.", "r²SCAN binds trivalent Yb too weakly, by about 0.6 eV for each Yb atom beyond its usual error, and divalent YbCl₂ by 0.4, in our tests against measurement. It also puts Yb's filled 4f levels too high, which narrows the gap of a compound of divalent Yb or closes it."], "caution": "The crystal's structure or ground state is in some doubt; see the notes after the results.", "values": {"surface_energy_J_per_m2": 1.63, "work_function_eV": 4.02, "tensile_surface_stress_averaged_over_directions_N_per_m": -0.2, "outer_atoms_move_out_from_slab_middle_A": {"Rh": -0.18}}, "structure": {"cell": {"a": 4.042, "c": 9.938}, "sites": [["Yb", "2a", 0, 0, 0], ["Rh", "4d", 0, 0.5, 0.25], ["Si", "4e", 0, 0, 0.376]], "relaxed_in": "r²SCAN", "starting_structure": "a calculated one from the Materials Project", "slab": {"atoms": 20, "thickness_A": 10.2, "surface_cell": {"a": 4.04, "b": 8.1, "gamma": 104.5}}}, "ground_state": {"method": "r²SCAN", "program": "dft", "energy_above_hull_meV_per_atom": 0, "magnetic_order": "ferromagnetic", "kind_of_order_is_decided_in_this_method": false}, "notes_on_the_results": {"notes": ["The cut breaks 18.9 Yb–Rh (3.20 Å), 12.6 Yb–Si (3.11 Å), 6.3 Rh–Rh (2.86 Å), 6.3 Rh–Si (2.38 Å) and 3.2 Si–Si (2.47 Å) bonds per nm², for the two new faces together.", "The remaining notes are on the crystal's structure and ground state.", "The magnetic order is undecided, since the lowest states are too close to rank with confidence. DFT often gives a metal weak moments that the real one lacks, so this one's may not be real.", "Spin–orbit coupling takes the ground state's density of states at the Fermi level from 0.69 to 1.10 per eV per atom. So large a change may come from a sharp peak, and is then unreliable.", "Spin–orbit coupling takes the ground state's largest spin moment from 0.27 to 0.13 μB."]}, "run_times": {"this_property": ["The learned potential PET-OMat, first guess at the structure, which DFT may not use (5 atoms): 9 s on 4 vCPUs (Intel Xeon).", "The learned potential PET-OMat, screening and relaxations of candidate slabs, 3 runs (at most 96 atoms): from 29 s (1 face) to 96 s (13 faces) on 16 vCPUs, summing to 2.8 min.", "r²SCAN relaxation in a fixed cell, 5 runs (spin-polarised, cell with vacuum): from 31 s (15 atoms, 81 k-points, 5 steps) to 2.9 min (30 atoms, 35 k-points, 5 steps) on 16 vCPUs (AMD EPYC), summing to 6.7 min.", "r²SCAN single point, 9 runs (spin-polarised): from 14 s (5 atoms, 14×14×14 k-mesh) to 3.0 min (30 atoms, 70 k-points, cell with vacuum) on 16 vCPUs (AMD EPYC), summing to 12 min.", "r²SCAN single point (5 atoms, 2,548 k-points, spin-polarised): 2.4 min on 4 vCPUs (AMD EPYC).", "Together these used 5.8 vCPU-hours.", "These runs were for 5 cuts of its faces together."]}}